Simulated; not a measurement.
{"formula": "EuIn4", "space_group": "C2/m", "property": "magnetic ordering temperature, exchange couplings and magnons", "method": {"name": "r²SCAN+U (U = 5.4 eV on Eu) linear response, with a classical Monte Carlo", "program": "The DFT code and UppASD 6.0.2"}, "notes": ["These values belong to the calculated collinear order, which may well not be the real one, and another order would have others.", "The spins are turned slightly, with all the electrons free to relax, and the energy is mapped on E = −Σ J e·e over pairs of unit vectors, so a positive J favours parallel spins.", "The model leaves out anisotropy, which can hold a collinear order against a small gain.", "The Curie–Weiss temperature is much rougher than an ordering temperature, and can have the wrong sign where couplings compete.", "A coupling's neighbours are the number of such pairs that an atom of its first site has, on average.", "The remaining notes are on the crystal's structure and ground state.", "r²SCAN puts Eu's filled 4f levels too high, which narrows the gap of a compound of divalent Eu or closes it, and its volume can be 5% too small.", "r²SCAN can choose the wrong magnetic order in a metal."], "caution": "Some of these results are doubtful; see the notes after them.", "structure": {"cell": {"a": 12.458, "b": 4.905, "c": 9.81, "beta": 111.87}, "sites": [["Eu", "4i", 0.1452, 0, 0.1967], ["In", "4i", 0.1727, 0, 0.8547], ["In", "4i", 0.177, 0, 0.5549], ["In", "4i", 0.4264, 0, 0.0846], ["In", "4i", 0.4393, 0, 0.599]], "relaxed_in": "r²SCAN", "starting_structure": "a measured one from the Crystallography Open Database"}, "values": {"curie_temperature_K": null, "mean_field_temperature_K": null, "curie_weiss_temperature_K": 8.6, "model_keeps_the_order": false, "magnon_bandwidth_meV": null, "mean_spins_with_what_they_induce_μB": {"Eu": 7.14}, "chief_couplings": [{"pair": "Eu–Eu", "distance_Å": 4.19, "neighbours": 1, "J_meV": 0.75}, {"pair": "Eu–Eu", "distance_Å": 4.9, "neighbours": 2, "J_meV": 0.24}, {"pair": "Eu–Eu", "distance_Å": 5.94, "neighbours": 2, "J_meV": 0.54}, {"pair": "Eu–Eu", "distance_Å": 6.06, "neighbours": 2, "J_meV": 0.64}, {"pair": "Eu–Eu", "distance_Å": 6.45, "neighbours": 2, "J_meV": 0.46}, {"pair": "Eu–Eu", "distance_Å": 8.63, "neighbours": 1, "J_meV": 0.32}, {"pair": "Eu–Eu", "distance_Å": 9.81, "neighbours": 2, "J_meV": -0.56}, {"pair": "Eu–Eu", "distance_Å": 9.81, "neighbours": 2, "J_meV": 0.06}]}, "ground_state": {"method": "r²SCAN", "program": "dft", "energy_above_hull_meV_per_atom": 0, "magnetic_order": "ferromagnetic", "kind_of_order_is_decided_in_this_method": false}, "notes_on_the_results": {"notes": ["Europium's couplings are weak, so they can be sensitive to the PAW data, to the U, and to the orbitals on which that acts, which here are orthogonalised pseudo-atomic ones.", "In this calculation it is a metal.", "All of one atom's couplings add up to: Eu +2.23 meV. The model fades them out between 12 and 24 Å, and each sum is of the faded ones, though the chief couplings are given whole. Couplings that aren't listed change these sums markedly.", "Cooled in UppASD, the model ends in a spiral with a period of about 21 Å, 1.4 meV per spin below this order. That gain is 56.3% of the cooled state's energy. In that state the Eu–Eu pairs at 9.64 Å that are parallel in this order have a mean cosine of 0.00, and the Eu–Eu pairs at 9.81 Å that are parallel in this order have a mean cosine of +0.18.", "In a classical Monte Carlo (UppASD) the cooled state orders at 15 K, against 20 K in mean field. Since that state isn't the collinear order that was calculated, neither of its temperatures is given as a value. Couplings from small turns may not hold so far from the calculated order, so they suggest only that turning some spins would lower it.", "The response is on a k-mesh of 375 points, with a smearing of 0.1 eV.", "A metal's distant couplings converge slowly. In our test on 142 metals of up to 16 atoms, by the force theorem, a k-mesh 1.5 times as fine, with the couplings faded out by 36 Å, changed the mean-field temperature by a median 1%. It changed those stiffnesses and magnon speeds that we would give as values by a median 3%, and one in ten by over 14%, and it reversed the order's stability against small turns in 9 of the metals.", "The remaining notes are on the crystal's structure and ground state.", "Learned potentials relaxed some other structures of this formula and put them higher, and DFT didn't calculate them, so one may still be lower.", "The magnetic order is undecided, since the lowest states are too close to rank with confidence."]}, "run_times": {"this_property": ["r²SCAN+U single point (10 atoms, 64 k-points, spin-polarised, light settings): 22 s on 4 vCPUs (AMD EPYC).", "r²SCAN+U single point with exchange couplings (10 atoms, 375 k-points, spin-polarised): 8.7 min on 16 vCPUs (Intel Xeon).", "UppASD, classical Heisenberg Monte Carlo temperature scan with the model's ground state (2 spins and 415 couplings per cell, supercells of some thousands of spins): 6.1 min on 2 vCPUs (AMD EPYC).", "Together these used 2.6 vCPU-hours."]}}